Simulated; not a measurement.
{"step": "CCC* → C2* + C*", "face": "RuAl(110)", "about": "Part of a network of reactions for the thermal atomic layer deposition of RuAl on itself. The slab was cut from the crystal at rev-vdW-DF2's lattice (a = 2.993 Å), and is 6.3 Å thick, with its lowest 50% of atoms held and Al and Ru outermost. In rev-vdW-DF2 its surface energy is 42% above that of the lowest face that was tried, (100), at chemical potentials midway between those of the film's equilibria with its two neighbouring solids. In rev-vdW-DF2's tests of this slab with Cl, CO and an adatom, a finer k-mesh than the energies' moved an energy of adsorption by up to 0.007 eV (0.4%), a wider cell (where the site was the same) by 0.01 eV (0.6%), and more held layers by 0.05 eV (2.7%), where the percentages are of those energies' mean size. The clean slab has no moment in rev-vdW-DF2, but r²SCAN+rVV10 has a magnetic state that is 1 meV an atom lower, which isn't used.", "method": "Plane-wave PAW DFT in our DFT code. rev-vdW-DF2 made the structures and vibrations, from starts that learned potentials proposed, and r²SCAN+rVV10, optB88-vdW and RPBE are single points on those structures. optB88-vdW is close kin to rev-vdW-DF2, so their agreement shows little, and RPBE has no dispersion, so it binds large fragments too weakly. A star marks what is adsorbed. Each fragment is alone in its cell on a clean face, where a film that grows is crowded and rough. Energies are electronic, with no zero-point energy unless they say so. The slab is Al32Ru32, with its lowest 32 atoms held, in a cell of 1.01 nm² by 22.5 Å, with a dipole correction. Its k-mesh is 2×2 shifted for structures and 3×3 for energies, which are extrapolated from a Gaussian smearing of 0.2 eV. Each energy had a search for lower electronic states. rev-vdW-DF2's also tested for a magnet, and the other methods have spin only where it found one. Wavenumbers are with the slab held still, so by the reduced mass the stretch of a bond to one of its atoms is too low, by up to about half where that atom is much the lighter. Reactants and products are each at their lowest found, and apart, from runs that aren't among those timed here. Atoms count as bonded within 1.22 times the sum of their covalent radii plus 0.1 Å, and hollows of different stacking aren't told apart.", "search": "The learned potential PET-MAD began 18 scans and 40 guesses with the bonds half made, and refined the lowest, which it also tried at 24 other places. Another learned potential climbed from 32 copies of the lowest tops. DFT tried 1 of the lowest paths, and a lower one may exist. Moves between sites and conformers are taken to be faster than the step. One calculator jumped between all these structures, which is the likely cause of any warning on its trajectory's energy.", "known_errors": ["Against 15 barriers of small molecules on Ru, Rh, Ir and NiAl, derived from measurements (three are those of functionals that match molecular beams, one of them RPBE), the mean absolute error was 0.41 eV (46% of the mean size) in rev-vdW-DF2, 0.50 (55%) in r²SCAN+rVV10, 0.35 (39%) in optB88-vdW and 0.16 (18%) in RPBE. On average rev-vdW-DF2 put the 7 from the gas 0.56 eV (77%) too low, the 5 splittings on the surface 0.29 eV (31%) too low and the 3 recombinations 0.28 eV (22%) too high. In rev-vdW-DF2, 29 differences between them of over 0.2 eV (0.87 on average) were 58% off, and 86% had the right sign. So rev-vdW-DF2 missed our pass mark (0.2 eV and 25%, with differences under 50% off and 85% right in sign). RPBE met it. Trends between faces are barely tested. No measured case had a halogen, a precursor or a large ligand, or was on Mo or a silicide.", "No measured case had B, Si, P, a bare cluster or a C–C scission, and the error in an energy of formation grows with each atom.", "A random 162 steps were searched again on PET-MAD alone, about three times as hard and from another seed. In rev-vdW-DF2 its top was over 0.1 eV lower (about 14% of a typical barrier) in 24, and that much higher in 11. Only 10 of the lower ones were converged saddles that lead to the products, and those were at most 0.5 eV lower.", "As a test of the program alone, VASP made r²SCAN+rVV10 single points on the same structures for 1099 steps of smaller fragments without spin. Its barriers differed from our DFT code's by a mean 0.004 eV (0.6% of their mean size), and by at most 0.03."], "outcome": "The top is a saddle that was converged on DFT's forces, with a negative curvature along its mode. DFT relaxations from its two sides gave the structures before and after it. Those could stop at 0.05 eV/Å, so either may be a shelf and no true minimum.", "top_above_the_reactants_eV": {"rev-vdW-DF2": 1.0, "r²SCAN+rVV10": 1.02, "optB88-vdW": 1.0, "RPBE": 1.02, "range": "0.02 eV, 2% of their mean size (0.02 eV without RPBE)"}, "reaction_energy_eV": {"rev-vdW-DF2": -0.3, "r²SCAN+rVV10": -0.37, "optB88-vdW": -0.32, "RPBE": -0.2, "range": "0.17 eV, 57% of their mean size (0.07 eV without RPBE)", "signs": "agree"}, "rates": {"about": "By transition-state theory, at kT/h over the highest in free energy of the top and the two sides, with no tunnelling, diffusion or count of equivalent paths. Where two fragments meet, a constant is per site, and is to be multiplied by both coverages. The adsorbate's atoms vibrate harmonically on a rigid slab, with imaginary modes and those under 50 cm⁻¹ raised to that, which understates the entropy of what is loosely bound.", "°C": [200, 300, 400], "forward": {"rev-vdW-DF2_zero_point_change_to_the_top_eV": -0.05, "rev-vdW-DF2_prefactor_over_the_top_at_300_°C_per_s": "8.7e+12", "log10_rate_constant_per_s": {"rev-vdW-DF2": [2.8, 4.6, 5.9], "r²SCAN+rVV10": [2.6, 4.4, 5.7], "optB88-vdW": [2.7, 4.6, 5.8], "RPBE": [2.6, 4.4, 5.7], "range": [0.2, 0.2, 0.2], "range_without_RPBE": [0.2, 0.2, 0.2]}}, "backward": {"rev-vdW-DF2_zero_point_change_to_the_top_eV": -0.02, "rev-vdW-DF2_prefactor_over_the_top_at_300_°C_per_s": "4.7e+12", "log10_rate_constant_per_s": {"rev-vdW-DF2": [-0.9, 1.5, 3.2], "r²SCAN+rVV10": [-1.9, 0.7, 2.5], "optB88-vdW": [-1.2, 1.3, 3.0], "RPBE": [-0.1, 2.1, 3.7], "range": [1.8, 1.4, 1.2], "range_without_RPBE": [1.0, 0.8, 0.7]}}}, "in_rev-vdW-DF2": {"apart": {"CCC*": "C to 1 Al and 2 Ru; C to 1 Al and 1 Ru; C to 2 Al and 1 Ru", "C*": "C to 2 Al and 2 Ru", "C2*": "C to 1 Al and 2 Ru (×2)"}, "along_the_path": {"before": {"eV_against_the_top_on_the_structures_mesh": -1.0, "parting_C1–C2_Å": 1.37, "bonded": "C to 1 Al and 2 Ru; C to 1 Al and 1 Ru; C to 2 Al and 1 Ru"}, "top": {"eV_against_the_top_on_the_structures_mesh": 0.0, "parting_C1–C2_Å": 1.98, "bonded": "C to 1 Al and 2 Ru; C to 2 Al and 1 Ru (×2)"}, "after": {"eV_against_the_top_on_the_structures_mesh": -0.59, "parting_C1–C2_Å": 2.75, "bonded": "C to 1 Al and 2 Ru; C to 2 Al and 1 Ru (×2)"}}, "at_the_top": {"bonds_to_the_slab_Å": {"C1–Ru(s)": [1.83, 1.94], "C1–Al(s)": [2.39], "C2–Ru(s)": [2.03], "C2–Al(s)": [2.21, 2.27], "C3–Ru(s)": [1.97], "C3–Al(s)": [2.16, 2.21]}, "own_bonds_Å": {"C2–C3": 1.31}, "bader_charge_e": -1.94, "bader_charges_e": {"C1": -0.6, "C2": -0.61, "C3": -0.73}, "work_function_eV": {"clean": 4.91, "with_it": 5.22}, "d_band_centre_of_the_bonded_atoms_when_clean_eV": -0.83, "largest_move_of_a_slab_atom_Å": 0.17, "wavenumbers_cm-1": "406i 229 344 400 433 485 523 590 1481", "structure_Å": "C1 0.00 0.00 1.22; C2 -0.16 1.96 1.41; C3 -1.24 2.69 1.36; Al(s) -1.68 1.12 -0.06; Ru(s) 1.14 1.10 0.10; Ru(s) -0.68 -1.25 0.06; Al(s) 0.23 3.61 -0.01; Ru(s) -2.44 3.61 0.10"}}, "run_times": ["a search for a fragment's poses with the learned potential PET-MAD (67 atoms): 306 s on 16 vCPUs (Intel Xeon).", "a search for a step's saddles with the learned potential PET-MAD (67 atoms): 323 s on 16 vCPUs (Intel Xeon).", "rev-vdW-DF2 search for a saddle and its ends in our DFT code, with the learned potential PET-MAD choosing the steps (67 atoms): 208 s on 16 vCPUs (AMD EPYC).", "rev-vdW-DF2 relaxation of a slab in our DFT code (64 atoms): 22 s on 16 vCPUs (AMD EPYC).", "rev-vdW-DF2 single point on a slab in our DFT code, with a search for lower electronic states, 3 runs (64 to 67 atoms): 40 to 566 s each on 16 vCPUs (AMD EPYC, Intel Xeon).", "r²SCAN+rVV10 single point on a slab in our DFT code, with a search for lower electronic states, 2 runs (64 to 67 atoms): 60 to 89 s each on 16 vCPUs (AMD EPYC).", "optB88-vdW single point on a slab in our DFT code, with a search for lower electronic states, 2 runs (64 to 67 atoms): 45 to 61 s each on 16 vCPUs (AMD EPYC, Intel Xeon).", "RPBE single point on a slab in our DFT code, with a search for lower electronic states, 2 runs (64 to 67 atoms): 22 to 28 s each on 16 vCPUs (AMD EPYC, Intel Xeon).", "searches for saddles and their ends with a learned potential, and not DFT (67 atoms): 17 s on one shared H100.", "rev-vdW-DF2 force constants of an adsorbate by finite differences in our DFT code (67 atoms): 166 s on 16 vCPUs (AMD EPYC)."]}